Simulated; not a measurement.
{"formula": "Hf2V3Pt", "space_group": "R-3m", "property": "Bader charges", "method": {"name": "r²SCAN, with Bader's analysis of the density", "program": "our DFT code", "known_error": "In our tests on over 100 crystals, our DFT code's and VASP's mean charges of an element differed by 0.01 e in the median, and by about 0.3 e at most, in perchlorates, where our DFT code's match a calculation with all the electrons."}, "notes": ["A Bader charge is not an oxidation state: in a salt it's usually smaller, and in an alloy it also counts how the atoms share the space.", "Our own script averages the atoms' charges, and gives any maximum of the density on a bond between two like atoms of a non-metal or metalloid to those atoms.", "Electrons between the atoms, as in an electride, count as an atom's unless the density has a maximum there.", "The values leave out spin–orbit coupling."], "values": {"mean_charges_e": {"Hf": 1.27, "V": 0.02, "Pt": -2.61}, "mean_basin_volumes_Å3": {"Hf": 15.1, "V": 14.2, "Pt": 24.8}}, "structure": {"cell": {"a": 5.082, "c": 13.086}, "sites": [["Hf", "6c", 0, 0, 0.3749], ["V", "9d", 0.5, 0, 0.5], ["Pt", "3a", 0, 0, 0]], "relaxed_in": "r²SCAN", "starting_structure": "a calculated one from the Alexandria database"}, "ground_state": {"method": "r²SCAN", "program": "our DFT code", "energy_above_hull_meV_per_atom": 0, "magnetic_order": "none"}, "run_times": {"this_property": ["Our DFT code, r²SCAN single point with Bader charges (6 atoms, 1,024 k-points): 24 s on 4 vCPUs (AMD EPYC)."]}}